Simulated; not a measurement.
{"formula": "ScAuSi", "space_group": "P-6m2", "property": "surface energy and work function", "of": {"face": "(1 0 -1 0)", "terminations": ["half a plane of Sc, with Au at 1.22 Å beneath it as cut", "half a plane of Sc, with Si at 1.22 Å beneath it as cut"]}, "method": {"name": "r²SCAN on a slab", "program": "dft", "known_error": "In our r²SCAN tests, work functions were 0.2 eV too low on average and up to 0.7 (37 faces of 16 crystals), and five elements' mean surface energies within 21% of measurement; compounds' are untested."}, "notes": ["The surface stress is rough: in our test on one face of a metal, it went from 0.8 to 1.9 N/m with the mesh and the thickness.", "The cut leaves half of one plane on each side, and a face that ends in a whole plane can have very different values.", "The cut breaks 20.7 Sc–Au (2.85 to 3.13 Å), 20.7 Sc–Si (2.81 to 3.17 Å), 6.9 Au–Si (2.50 Å) and 6.9 Sc–Sc (3.43 Å) bonds per nm², for the two new faces together.", "The slab's two sides differ, so its energy and stress are their means, and any pair of numbers is in the order of the terminations.", "The slab is bare and stoichiometric. A learned potential (PET-OMat) chose its cut and starting positions, from which r²SCAN relaxed it, with its middle held. A reconstruction may have been missed, and no other thickness was tried.", "The values leave out spin–orbit coupling."], "structure": {"cell": {"a": 4.222, "c": 6.87}, "sites": [["Sc", "1a", 0, 0, 0], ["Sc", "1b", 0, 0, 0.5], ["Au", "2h", "1/3", "2/3", 0.2146], ["Si", "2i", "2/3", "1/3", 0.296]], "relaxed_in": "r²SCAN", "starting_structure": "a measured one from the Crystallography Open Database", "slab": {"atoms": 24, "thickness_A": 14.6, "surface_cell": {"a": 4.22, "b": 6.87, "gamma": 90.0}}}, "values": {"mean_surface_energy_J_per_m2": 1.71, "work_function_eV": [2.77, 2.97], "mean_tensile_surface_stress_averaged_over_directions_N_per_m": -0.4, "outer_atoms_move_out_from_slab_middle_A": [{"Sc": -0.33}, {"Sc": -0.37}]}, "ground_state": {"method": "r²SCAN", "program": "dft", "energy_above_hull_meV_per_atom": 0, "magnetic_order": "none"}, "notes_on_the_results": {"notes": ["Another cut of this face gives 1.89 J/m², as the mean of its two sides.", "The remaining notes are on the crystal's structure and ground state.", "Spin–orbit coupling takes the ground state's density of states at the Fermi level from 0.12 to 0.15 per eV per atom."]}, "run_times": {"this_property": ["The learned potential PET-OMat, first guess at the structure, which DFT may not use (6 atoms): 7 s on 4 vCPUs (Intel Xeon).", "The learned potential PET-OMat, screening and relaxations of candidate slabs, 4 runs (at most 112 atoms): from 32 s (1 face) to 3.6 min (12 faces) on 16 vCPUs (AMD EPYC), summing to 6.0 min.", "r²SCAN relaxation in a fixed cell, 5 runs (cell with vacuum): from 11 s (12 atoms, 81 k-points, 5 steps) to 4.2 min (60 atoms, 25 k-points, 7 steps) on 16 vCPUs (AMD EPYC), summing to 7.4 min.", "r²SCAN single point, 4 runs: from 25 s (12 atoms, 169 k-points, cell with vacuum) to 1.9 min (6 atoms, 1,911 k-points) on 4 vCPUs (AMD EPYC), summing to 4.1 min.", "r²SCAN single point, 5 runs: from 33 s (24 atoms, 104 k-points, cell with vacuum) to 4.4 min (60 atoms, 49 k-points, cell with vacuum) on 16 vCPUs (AMD EPYC), summing to 8.4 min.", "Together these used 6.1 vCPU-hours.", "These runs were for 5 cuts of its faces together."]}}